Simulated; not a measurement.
{"formula": "Sr(NH3)2Br2", "space_group": "C2/m", "property": "refractive index and optical absorption", "method": {"name": "r²SCAN+rVV10 by independent particles, moved to HSE06's gap, without excitons, local fields, phonons or spin–orbit coupling", "program": "dft", "known_error": "In our tests on 54 crystals with direct gaps over 1.2 eV, it missed the refractive index measured below the gap by 3% on average, while Abbe numbers were about a quarter too high, and absorption near the edge was often only half the measured."}, "notes": ["Local fields would lower the index and the absorption most for light polarised perpendicular to its chains.", "The onsets rest on HSE06's gap, which is too narrow in such halides, and leave out excitons, which lower a real edge and so take back part of that error. In our tests on five, that gap lay from 1.5 eV under the measured edge of absorption to 0.3 above it.", "The remaining notes are on the crystal's structure and ground state.", "The gap in r²SCAN+rVV10 is typically 20 to 30% too narrow, by our tests."], "caution": "Some of these results are doubtful; see the notes after them.", "values": {"refractive_index_at_long_wavelengths": 1.59, "electronic_permittivity": 2.54, "refractive_index_at_589_nm": 1.61, "refractive_index_at_589_nm_by_polarisation": {"at 48° from a": 1.57, "along b": 1.62, "at 41° from c": 1.64}, "birefringence_at_long_wavelengths": 0.066, "birefringence_at_589_nm": 0.07, "abbe_number": 41, "onset_of_direct_absorption_at_1_per_μm_eV": 5.74, "onset_above_band_gap_eV": 0.06, "onset_of_direct_absorption_at_10_per_μm_eV": 6.57, "direct_absorption_at_589_nm_per_μm": 0, "efficiency_of_an_ideal_solar_cell_0.5_μm_thick_by_direct_absorption_percent": 0.0}, "structure": {"cell": {"a": 13.46, "b": 4.52, "c": 6.128, "beta": 97.19}, "sites": [["Sr", "2a", 0, 0, 0], ["N", "4i", 0.137, 0, 0.3478], ["H", "4i", 0.2064, 0, 0.2975], ["H", "8j", 0.1342, 0.1786, 0.4483], ["Br", "4i", 0.387, 0, 0.1932]], "relaxed_in": "r²SCAN+rVV10", "starting_structure": "a calculated one from the Alexandria database"}, "ground_state": {"method": "r²SCAN+rVV10", "program": "dft", "energy_above_hull_meV_per_atom": 0, "magnetic_order": "none"}, "notes_on_the_results": {"notes": ["Every transition is moved up by 0.79 eV, which makes the least direct gap 5.68 eV, as in HSE06. That is also its band gap.", "The transition across r²SCAN+rVV10's least direct gap, at Γ, is allowed: its Kane energy 2|p|²/m is 2.35 eV, as a mean over polarisations.", "Some polarisation reaches 1 per μm at 5.68 eV, and at 6.01 eV all of them do, a spread of 0.33 eV. The first polarisation lies at 47° from c and the last along b, 90° apart.", "Up to 13 eV, the mean ε₂, smoothed by 0.1 eV, has peaks of 3.6 at 8.1 eV and 3.4 at 9.9 eV.", "Spin–orbit coupling, which is left out, narrows the band gap by 0.08 eV, and may move the onsets by as much."]}, "run_times": {"this_property": ["HSE06 single point with band energies (11 atoms, 36 k-points, bands at 4 k-points): 7 s on 16 vCPUs (AMD EPYC).", "r²SCAN+rVV10 single point with independent-particle optics (11 atoms, 100 k-points, 63 bands, k·p interpolation between the k-points): 18 s on 4 vCPUs (AMD EPYC).", "r²SCAN+rVV10 single point with independent-particle optics (11 atoms, 100 k-points, 1 k-point for the optics, 29 empty bands): 11 s on 4 vCPUs (AMD EPYC).", "Together these used 3.8 vCPU-minutes."]}}